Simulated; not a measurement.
{"formula": "BaSm2PdO5", "space_group": "P4/mbm", "property": "band gap under pressure", "method": {"name": "r²SCAN, from cells of slightly less and more volume with the shape and atoms relaxed, at 0 K", "program": "our DFT code", "known_error": "In our tests of r²SCAN on nine mostly stiff crystals without moments, the gap's dE/d ln V was on average 1.0 eV from the measured one and its dE/dP 7 meV per GPa, though a soft crystal's error per GPa can be many times that; none of those tests used our PAW files with 4f in the core."}, "notes": ["With 4f held in the core, the band edges are those of the other electrons, and the real crystal may have a 4f level between them.", "The remaining notes are on the crystal's structure and ground state.", "Sm is calculated as trivalent, with its 4f electrons held in the core, so their moment and levels are left out. Its PAW file is pslibrary's, regenerated with an added f projector that was set by agreement with VASP.", "Sm's empty 4f level may really lie below the conduction band, and narrow the gap.", "The gap in r²SCAN is usually too narrow, unless a real 4f level lies inside it."], "structure": {"cell": {"a": 6.665, "c": 5.894}, "sites": [["Ba", "2a", 0, 0, 0], ["Sm", "4h", 0.1727, 0.6727, 0.5], ["Pd", "2d", 0, 0.5, 0], ["O", "2b", 0, 0, 0.5], ["O", "8k", 0.3592, 0.8592, 0.2534]], "relaxed_in": "r²SCAN", "starting_structure": "a measured one from the Crystallography Open Database"}, "values": {"gap_slope_with_pressure_meV_per_GPa": 22.7, "gap_slope_with_log_volume_eV": -3.19, "least_direct_gap_slope_with_log_volume_eV": -3.18, "hydrostatic_bulk_modulus_GPa": 140}, "ground_state": {"method": "r²SCAN", "program": "our DFT code", "energy_above_hull_meV_per_atom": 0, "band_gap_eV": 2.65, "magnetic_order_without_4f_moments": "none"}, "notes_on_the_results": {"notes": ["With 2% less and more volume (steps of 0.02 in ln V), and the shape and atoms relaxed, the pressure changes by +2.92 and −2.68 GPa, which is a bulk modulus of 140 GPa. Each 1% of volume changes a by 0.36% and c by 0.29%.", "The r²SCAN gap changes by +64 meV when squeezed and by −63 meV when stretched, so dE/d ln V is −3.19 eV and dE/dP is 22.7 meV per GPa.", "The least direct gap changes by +64 meV when squeezed and by −63 meV when stretched, so its dE/d ln V is −3.18 eV and its dE/dP is 22.7 meV per GPa."]}, "run_times": {"this_property": ["Our DFT code, r²SCAN relaxation in a fixed cell, 5 runs (18 atoms, 144 k-points): from 11 s (1 step) to 21 s (4 steps) on 16 vCPUs (AMD EPYC), summing to 78 s.", "Our DFT code, r²SCAN single point with band energies, 3 runs (18 atoms, 36 k-points, bands at 34 k-points): 16 to 18 s each on 4 vCPUs (AMD EPYC), summing to 50 s.", "Together these used 24 vCPU-minutes."]}}